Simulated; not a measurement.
{"material": "amorphous Si₆₁Ga₃₉ oxide", "nominal_atomic_percent": {"Ga": 13.9, "O": 64.35, "Si": 21.75}, "how_its_cells_were_made": "The learned potential PET-MAD-S 1.6 cooled 6 melts of about 101 atoms (starting temperature 4000 to 4500 K) at 88 to 98 K/ps, with its pressure corrected to DFT's, to 45% of their starting temperature, and then to 300 K in a few ps. VASP, in r²SCAN+rVV10 without spin, then relaxed each glass's atoms and volume at 0 K. Springs kept the hot anions from pairing. So fast a quench leaves more disorder than a real glass has, and the composition may really crystallise or unmix.", "cells": 6, "density": {"method": "The volume that VASP's r²SCAN+rVV10 gave after the learned potential's quench.", "known_error": "It was 4% from the measured density (root mean square) in 45 oxide glasses and dense films.", "caution": "Some of these results are doubtful; see the notes after them.", "g_per_cm3": 2.98, "notes_on_the_results": {"caution": ["In cell 6, 11% of the volume lies over 2.2 Å from any atom, where another cell of this glass has 3%. Such holes can put the density, the conductivity and the dielectric constants far under a dense film's."]}}, "thermal_conductivity": {"method": "Calculated by the harmonic theory of Allen and Feldman, in r²SCAN+rVV10 without spin, by our plane-wave PAW DFT code. That relaxed each cell's atoms again at its volume, to 0.003 eV/Å, and found its force constants by perturbation theory, at 500 eV and Γ. They were interpolated to 4×4×4 wavevectors, with the long-ranged forces of the Born charges. A mode's diffusivity sums its couplings to the others by the heat flux, and we gave that sum's delta function a Gaussian's standard deviation of 1.3 to 1.4 meV, which is four spacings of the lower half of the modes. The modes have Bose–Einstein statistics, and the structure is frozen at every temperature. Anharmonicity, the long free paths of sound waves, any electrons' heat and a film's interfaces are left out.", "known_error": "It usually reads low, and it failed its check on films. For about 55 bulk oxide glasses at room temperature, it gave a median 0.8 of the measured value, and 0.65 to 1.1 for eight in ten. About a quarter of those were measured as diffusivities, which we multiplied by our own heat capacities. For 19 oxide and nitride films the median was 0.8 too, but that range was 0.5 to 1.6, and it predicted the changes between one laboratory's films no better than assuming none. In–Zn and In–Ga–Zn oxides read 0.45 to 0.75, and no oxide of Hf or Zr could be checked. Other temperatures are nearly unchecked, and the cold values can be much lower still, as Si₃N₄'s was at 100 K.", "numerical_tests": "In tests on three to fourteen oxide cells each, other k-points, a higher cutoff or HSE06 moved the value at 300 K by under 2%. Twice the atoms moved Al₂O₃'s by 2%, and SiO₂'s by −1 ± 8%. VASP's force constants, with our own sum, agreed within 3% in two cells.", "cautions": ["Some of these results are doubtful; see the notes after them."], "at_300_k_w_per_m_k": 0.65, "its_standard_error_over_the_cells": 0.02, "by_cell_at_300_k_w_per_m_k": {"1": 0.676, "2": 0.638, "3": 0.663, "4": 0.691, "5": 0.663, "6": 0.57}, "thermal_diffusivity_at_300_k_mm2_per_s": 0.355, "by_temperature_w_per_m_k": {"100 K": 0.373, "150 K": 0.485, "200 K": 0.559, "250 K": 0.611, "300 K": 0.65, "400 K": 0.705, "500 K": 0.74, "600 K": 0.763}, "notes_on_the_results": {"cautions": ["In cell 4, some interpolated modes away from Γ are imaginary, and are left out."]}}, "minimum_thermal_conductivity": {"method": "Cahill and Pohl's formula, for comparison, with the speeds of sound from Voigt's averages of VASP's r²SCAN+rVV10 elastic constants. For those a learned potential proposed how the ions follow a strain.", "known_error": "For about 75 oxides and nitrides, the value at 300 K was a median 1.0 times the measured one, and 0.7 to 1.6 for eight in ten. Such cells' Young's moduli average about a fifth under the measured ones, so the speeds are probably a tenth low.", "longitudinal_and_transverse_speeds_km_per_s": [5.04, 2.95], "at_300_k_w_per_m_k": 0.92, "at_high_temperature_w_per_m_k": 1.0}, "thermodynamics": {"method": "Our harmonic sums over the same r²SCAN+rVV10 modes of our DFT code, at constant volume.", "known_error": "They weren't checked against measurements. They leave out anharmonicity, expansion, the glass transition and the configurational entropy.", "heat_capacity_j_per_g_k": {"100 K": 0.244, "150 K": 0.366, "200 K": 0.466, "250 K": 0.548, "300 K": 0.615, "400 K": 0.714, "500 K": 0.779, "600 K": 0.823}, "vibrational_entropy_at_300_k_j_per_k_and_mole_of_atoms": 16.4, "zero_point_energy_mev_per_atom": 92.7}, "vibrations": {"method": "Our sums over the same harmonic r²SCAN+rVV10 modes and Allen–Feldman diffusivities of our DFT code, with the cells pooled. A participation ratio is 1 where all atoms share a mode's energy equally.", "known_error": "They weren't checked against measurements. In four cells of various glasses, VASP's wavenumbers agreed within about 5 cm⁻¹ (root mean square). So small a cell describes the lowest band poorly, and overstates a localised mode's participation ratio.", "columns": ["per cent of the modes", "their mean diffusivity in mm²/s", "per cent of the conductivity at 300 K", "their mean participation ratio at Γ", "per cent of the infrared intensity at Γ, by the Born charges of every cell"], "by_wavenumber_per_cm": {"0 to 100": [7.7, 0.735, 24.7, 0.37, 0.3], "100 to 200": [15.1, 0.503, 31.9, 0.39, 1.9], "200 to 300": [13.4, 0.359, 18.8, 0.41, 3.2], "300 to 400": [11.7, 0.24, 9.8, 0.4, 5.1], "400 to 500": [10.4, 0.186, 5.9, 0.34, 8.2], "500 to 600": [7.6, 0.163, 3.1, 0.25, 6.2], "600 to 700": [6.6, 0.136, 1.9, 0.21, 6.0], "700 to 800": [5.5, 0.134, 1.2, 0.18, 6.0], "800 to 900": [4.2, 0.105, 0.6, 0.12, 8.6], "900 to 1000": [4.3, 0.089, 0.4, 0.1, 13.9], "1000 to 1100": [7.5, 0.171, 0.9, 0.16, 25.9], "1100 to 1200": [4.9, 0.248, 0.7, 0.14, 12.9], "1200 to 1300": [1.0, 0.121, 0.1, 0.05, 1.8]}}, "dielectric_response": {"method": "Perturbation theory in r²SCAN+rVV10 by our DFT code, on a shifted 2×2×2 mesh, with the ions' part from the harmonic modes at Γ. One soft mode can dominate that part in a cell, so these are medians over every cell.", "known_error": "These weren't themselves checked against measurements. In 356 oxide cells both constants were a median 2% above those of a method in VASP, whose static constant erred by about 25% against measured oxides. That one was 1.6 to 1.8 times too high for five of nine films with much La or Zr, and only 0.4 to 0.6 of the four highest measured constants, those of Nb₂O₅, SrTa₂O₆, LaLuO₃ and a bismuth borate.", "electronic_dielectric_constant": 2.45, "static_dielectric_constant": 5.62, "mean_born_charges_e": {"Ga": 2.73, "O": -1.68, "Si": 3.23}}, "run_times": ["r²SCAN+rVV10 relaxation, perturbation theory with a field and Allen–Feldman sums in our DFT code, 6 runs (101 atoms): 480 to 1,024 s each on 16 vCPUs (AMD EPYC)."]}